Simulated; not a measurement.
{"formula": "Ba3Au2As4", "space_group": "C2/m", "property": "Mössbauer parameters", "of": {"nucleus": "197Au"}, "method": {"name": "r²SCAN+rVV10", "program": "dft", "known_error": "Those of linear gold(I) were 11 to 38% too small, and those of square-planar gold(III) up to 1.9 mm/s off, most of all where the measured one is near zero."}, "notes": ["Spin–orbit coupling is left out, which can move the gradients at and beside Au. In our tests it moved some heavy elements' by next to nothing, and Bi's in Bi₂Se₃ by over half.", "The line was fitted to shifts from −1.47 to +2.45 mm/s, so one outside that range may be further off."], "structure": {"cell": {"a": 12.209, "b": 4.489, "c": 9.324, "beta": 102.04}, "sites": [["Ba", "2a", 0, 0, 0], ["Ba", "4i", 0.3551, 0, 0.3447], ["Au", "4i", 0.3675, 0, 0.7301], ["As", "4i", 0.0802, 0, 0.3645], ["As", "4i", 0.2888, 0, 0.9672]], "relaxed_in": "r²SCAN+rVV10", "starting_structure": "a calculated one from the Alexandria database"}, "values": {"sites": {"Au": {"isomer_shift_mm_per_s": null, "quadrupole_splitting_mm_per_s": 4.76, "Vzz_1e21_V_per_m2": 42.1, "asymmetry": 0.63, "Vzz_axis": "at 88° to its shortest bond (to As)"}}}, "ground_state": {"method": "r²SCAN+rVV10", "program": "dft", "energy_above_hull_meV_per_atom": 47, "magnetic_order": "none"}, "notes_on_the_results": {"notes": ["The parameters are for atoms at rest. Velocities are for the γ ray of 77.3 keV. The splitting has the sign of eQVzz, for the ground level's tabulated quadrupole moment Q of +547 mb (Stone, IAEA, INDC(NDS)-0833, 2021).", "At Au the isomer shift comes out as +3.09 mm/s.", "By Löwdin's projections in the DFT code, Au's d orbitals hold 9.62 electrons, and dxy + dx²−y² − (dxz + dyz)/2 − dz² is −0.08, with z along the axis of Vzz. These counts move charge from anions to cations, so they compare only between sites with like neighbours, and to about 0.03 electron. A positive imbalance makes Vzz more positive, but uneven p orbitals, which aren't counted, often outweigh it.", "The isomer shift is against a source in Pt, from the density at the nucleus by a straight line that is fitted to the measured shifts of 12 sites. It misses those by nearly a fifth of their range, so the shift isn't given as a value."]}, "run_times": {"this_property": ["r²SCAN+rVV10 single point with electric field gradients (9 atoms, 1,728 k-points): 99 s on 16 vCPUs (Intel Xeon).", "r²SCAN+rVV10 single point with electric field gradients on a coarser k-mesh as a check (9 atoms, 784 k-points): 3.6 min on 4 vCPUs (Intel Xeon).", "r²SCAN+rVV10 single point (9 atoms, 384 k-points): 13 s on 16 vCPUs (AMD EPYC).", "Together these used 44 vCPU-minutes."]}}